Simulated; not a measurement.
{"formula": "MgCoGa", "space_group": "Imma", "property": "magnetic ground state among collinear orders", "method": {"name": "r²SCAN", "program": "dft", "known_error": "On metals of V to Ni other than oxides and halides in our tests, it told rightly whether a magnet has a net moment or is an antiferromagnet in 82 of 96, made strong magnets' net moments 14% too large on average, and gave moments to 13 of 22 that have no magnetic order. Its competing phases and elements may have used one too. Put on one zero, their energies agreed within 0.13 meV per atom in nine of ten, but about one magnetic run in fifty ended in another state."}, "notes": ["The moments are spins alone, and a site's is that within a sphere whose radius is about 0.4 of its atom's shortest bond.", "Moments that are too large can reverse the polarisation's sign, as they do in iron.", "In our tests r²SCAN made most magnetic metals' net moments too large, a few by over half. A weak moment can be several times too large, and even a large one may not be real."], "caution": "Some of these results are doubtful; see the notes after them.", "values": {"magnetic_order": "ferromagnetic", "kind_of_order_is_decided_in_this_method": true, "net_moment_μB_per_formula_unit": 1.38, "magnetisation_T": 0.37, "site_moments_μB": {"Mg": -0.04, "Co": 1.52}, "spin_polarisation_at_fermi_level_percent": -32, "list_of_orders": [{"order": "parallel spins", "energy_meV_per_magnetic_atom": 0}, {"order": "spins opposed in none of the Co–Co pairs at 2.48 Å, all at 4.31 Å and none at 5.11 Å", "energy_meV_per_magnetic_atom": 19.3}, {"order": "spins opposed in none of the Co–Co pairs at 2.48 Å, half at 4.31 Å and none at 5.11 Å", "energy_meV_per_magnetic_atom": 19.5}, {"order": "spins opposed in none of the Co–Co pairs at 2.48 Å, half at 4.31 Å and all at 5.11 Å", "energy_meV_per_magnetic_atom": 19.9}, {"order": "spins opposed in all of the Co–Co pairs at 2.48 Å, all at 4.31 Å and none at 5.11 Å", "energy_meV_per_magnetic_atom": 233}]}, "structure": {"cell": {"a": 4.958, "b": 5.108, "c": 6.933}, "sites": [["Mg", "4e", 0, 0.25, 0.6158], ["Co", "4c", 0.25, 0.25, 0.25], ["Ga", "4a", 0, 0, 0]], "relaxed_in": "r²SCAN", "starting_structure": "a calculated one from the Open Quantum Materials Database"}, "ground_state": {"method": "r²SCAN", "program": "dft", "energy_above_hull_meV_per_atom": 0}, "notes_on_the_results": {"notes": ["By their coarse meshes of k-points, the list's energies can be several meV off.", "The polarisation is averaged over about 0.1 eV, and is negative since it favours the minority spin.", "This is the lowest state found from 11 collinear starts. The list's distances and energies, per Co, are from rougher runs with fewer k-points, on the structure relaxed from parallel spins. With the two compared states relaxed and with the full k-points, the best other state lies 10.5 meV per Co higher. The list leaves out further states, from +123 up."]}}